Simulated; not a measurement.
{"series": "XPS lines: the O vacancy in a stack of SiO₂ on Si₃N₄, by its depth at interface 2, Si₃N₄ under SiO₂", "what_changes": "its depth. The atom with the hole differs too, as each member says", "about": "These values are gathered from the members' own records, and the series may have further members that aren't given here. A pair of members is compared in the methods that have both. The methods disagree on it if two put it in opposite orders, each by more than any stated margin, and it's otherwise too close to tell if one is within that margin. Signs are counted likewise. A percentage is null where the mean size is within the margin. Agreement between methods doesn't show that they're right.", "quantities": [{"quantity": "the change that the defect makes in an atom's O 1s binding energy, in eV, with the defect in charge +2", "methods_and_checks": ["XPS binding energies by ΔSCF in VASP 6.6.1, with plane waves to 420 eV and PAW potentials, in the screened hybrid HSE06, the meta-GGA r²SCAN and the GGA PBEsol, each self-consistent. A binding energy is the total energy with one core electron taken from one atom, less the ground state's, with the atoms held. The valence electrons relax about the hole. The hole is spherical and has no spin, and the other core electrons are frozen, so there are no multiplets, spin–orbit splittings, satellites or widths. The structures were relaxed beforehand in our DFT code's HSE06. The runs have the one k-point (¼, ¼, ¼). The electron leaves the cell, and the hole's periodic images are removed by this study's own solution of Komsa and Pasquarello's model, with the layers' calculated optical permittivities. That leaves a lone hole at its nearest interface, with the thick layer on each side going on for ever, and with any layer of under 8.5 Å between them as it is. No layer has free carriers. The defect has the lowest form that a search found near its site, from starts that were built by rule or proposed by learned potentials. It's named as it was built, and its bonds show what it became. Only a few of the added and near atoms have a hole. Most near ones were picked for a bond to an added atom or for the largest change of their potential in our DFT code, so they aren't typical. Each charge has the spin that a search for lower electronic states found in our DFT code, and keeps it with the hole. Of the charges that stayed at the defect, those given are up to three that HSE06 has lowest as the Fermi level crosses the gap of amorphous Si₃N₄, with the one at its top, and the neutral one of a bare O vacancy. None under −4 was tried, and those over +4 only for some impurities and added protons. The defect's own images are removed by that model too, with static permittivities, and its cell is lined up with the clean stack at the far atoms. Each binding energy is calculated as a difference from the same line in a gas, and put on an absolute scale by the measured O 1s at 539.9 eV in H₂O (as given in Huang, J. Chem. Theory Comput., 20, 7990, 2024). A shift uses no measured value. The valence edge of amorphous Si₃N₄ is its bulk's, at the layer's middle in the clean stack, in each functional's own bands, and a crystal's includes spin–orbit coupling. Its distance from this cell's last filled level is our DFT code's, with r²SCAN's for PBEsol. A measurement from the Fermi level is higher by that level's height over the edge. Against measurements, this study's HSE06 values (r²SCAN's at metals) were off on average by 0.32 eV (28.4%) in 55 shifts of atoms at interfaces or defects (with the right sign in 50 of the 51 of 0.3 eV or more), 0.33 eV (12.1%) in 16 shifts between layers (with the right sign in 16 of the 16 of 0.3 eV or more) and 0.42 eV (42% of a typical shift of 1 eV) in 38 lines counted from another element's or from a metal's Fermi level. Our marks are 25% with nine right signs in ten for each of the first two groups, and 0.5 eV for the third. By those, the first misses. Without GeO₂'s values, whose miss led us to change Ge's PAW file, the first group was 0.29 eV (26.6%) off, and the first misses. 49 more measured values have no calculated one. A measured peak's assignment to a bonding is itself often inferred, and some were measured on another shell, as Ga's and Ge's 3d. Of the shifts in the first two groups, O's 12 were 0.50 eV (32.1%) off. As a test of the frozen core, HSE06's shifts between gas molecules were set against all-electron ΔSCF in PySCF: O 1s was, on average over 15 shifts, 0.02 eV (1%) off. Each value is one atom's, in one small model, and atoms of one bonding differ by a few tenths of an eV in a glass. The core is frozen but for the hole."], "members": [{"member": "a vacancy of O (built at O236), 5.2 Å into the amorphous SiO₂ from interface 2: O238, 4.4 Å from the defect's centre, with bonds to three Si", "HSE06": 3.03, "r²SCAN": 2.99, "PBEsol": 2.84}, {"member": "a vacancy of O (built at O192), 0.2 Å into the amorphous SiO₂ from interface 2: O228, 4.3 Å from the defect's centre, with bonds to three Si", "note": "With the defect in charge +2, the defect has rebonded, and left the site at which it was built. Going by the potential at this atom in our DFT code's HSE06, a cell of twice the area would add +0.10 eV to its line.", "HSE06": 2.64, "r²SCAN": 2.59, "PBEsol": 2.47}], "agreement": {"margin": 0.1, "all methods": {"on_each_member's_sign": {"agree": 2, "disagree": 0}, "on_each_pair's_order": {"agree": 1, "disagree": 0}}, "r²SCAN against HSE06": {"on_each_member's_sign": {"agree": 2, "disagree": 0}, "on_each_pair's_order": {"agree": 1, "disagree": 0}, "mean_difference": -0.045, "mean_absolute_difference_as_percent_of_the_mean_size": 1.6, "mean_absolute_difference_in_changes_between_members_as_percent_of_their_mean_size": 2.6}, "PBEsol against HSE06": {"on_each_member's_sign": {"agree": 2, "disagree": 0}, "on_each_pair's_order": {"agree": 1, "disagree": 0}, "mean_difference": -0.18, "mean_absolute_difference_as_percent_of_the_mean_size": 6.3, "mean_absolute_difference_in_changes_between_members_as_percent_of_their_mean_size": 5.1}}}, {"quantity": "the change that the defect makes in an atom's O 1s binding energy, in eV, with the defect in charge 0", "methods_and_checks": ["XPS binding energies by ΔSCF in VASP 6.6.1, with plane waves to 420 eV and PAW potentials, in the screened hybrid HSE06, the meta-GGA r²SCAN and the GGA PBEsol, each self-consistent. A binding energy is the total energy with one core electron taken from one atom, less the ground state's, with the atoms held. The valence electrons relax about the hole. The hole is spherical and has no spin, and the other core electrons are frozen, so there are no multiplets, spin–orbit splittings, satellites or widths. The structures were relaxed beforehand in our DFT code's HSE06. The runs have the one k-point (¼, ¼, ¼). The electron leaves the cell, and the hole's periodic images are removed by this study's own solution of Komsa and Pasquarello's model, with the layers' calculated optical permittivities. That leaves a lone hole at its nearest interface, with the thick layer on each side going on for ever, and with any layer of under 8.5 Å between them as it is. No layer has free carriers. The defect has the lowest form that a search found near its site, from starts that were built by rule or proposed by learned potentials. It's named as it was built, and its bonds show what it became. Only a few of the added and near atoms have a hole. Most near ones were picked for a bond to an added atom or for the largest change of their potential in our DFT code, so they aren't typical. Each charge has the spin that a search for lower electronic states found in our DFT code, and keeps it with the hole. Of the charges that stayed at the defect, those given are up to three that HSE06 has lowest as the Fermi level crosses the gap of amorphous Si₃N₄, with the one at its top, and the neutral one of a bare O vacancy. None under −4 was tried, and those over +4 only for some impurities and added protons. The defect's own images are removed by that model too, with static permittivities, and its cell is lined up with the clean stack at the far atoms. Each binding energy is calculated as a difference from the same line in a gas, and put on an absolute scale by the measured O 1s at 539.9 eV in H₂O (as given in Huang, J. Chem. Theory Comput., 20, 7990, 2024). A shift uses no measured value. The valence edge of amorphous Si₃N₄ is its bulk's, at the layer's middle in the clean stack, in each functional's own bands, and a crystal's includes spin–orbit coupling. Its distance from this cell's last filled level is our DFT code's, with r²SCAN's for PBEsol. A measurement from the Fermi level is higher by that level's height over the edge. Against measurements, this study's HSE06 values (r²SCAN's at metals) were off on average by 0.32 eV (28.4%) in 55 shifts of atoms at interfaces or defects (with the right sign in 50 of the 51 of 0.3 eV or more), 0.33 eV (12.1%) in 16 shifts between layers (with the right sign in 16 of the 16 of 0.3 eV or more) and 0.42 eV (42% of a typical shift of 1 eV) in 38 lines counted from another element's or from a metal's Fermi level. Our marks are 25% with nine right signs in ten for each of the first two groups, and 0.5 eV for the third. By those, the first misses. Without GeO₂'s values, whose miss led us to change Ge's PAW file, the first group was 0.29 eV (26.6%) off, and the first misses. 49 more measured values have no calculated one. A measured peak's assignment to a bonding is itself often inferred, and some were measured on another shell, as Ga's and Ge's 3d. Of the shifts in the first two groups, O's 12 were 0.50 eV (32.1%) off. As a test of the frozen core, HSE06's shifts between gas molecules were set against all-electron ΔSCF in PySCF: O 1s was, on average over 15 shifts, 0.02 eV (1%) off. Each value is one atom's, in one small model, and atoms of one bonding differ by a few tenths of an eV in a glass. The core is frozen but for the hole."], "members": [{"member": "a vacancy of O (built at O236), 5.2 Å into the amorphous SiO₂ from interface 2: O238, 4.7 Å from the defect's centre, with bonds to two Si", "HSE06": 0.03, "r²SCAN": 0.03, "PBEsol": 0.02}, {"member": "a vacancy of O (built at O192), 0.2 Å into the amorphous SiO₂ from interface 2: O228, 4.6 Å from the defect's centre, with bonds to two Si", "HSE06": -0.07, "r²SCAN": -0.07, "PBEsol": -0.07}], "agreement": {"margin": 0.1, "all methods": {"on_each_member's_sign": {"agree": 0, "disagree": 0, "too_close_to_tell": 2}, "on_each_pair's_order": {"agree": 0, "disagree": 0, "too_close_to_tell": 1}}, "r²SCAN against HSE06": {"on_each_member's_sign": {"agree": 0, "disagree": 0, "too_close_to_tell": 2}, "on_each_pair's_order": {"agree": 0, "disagree": 0, "too_close_to_tell": 1}, "mean_difference": 0.0, "mean_absolute_difference_as_percent_of_the_mean_size": null, "mean_absolute_difference_in_changes_between_members_as_percent_of_their_mean_size": null}, "PBEsol against HSE06": {"on_each_member's_sign": {"agree": 0, "disagree": 0, "too_close_to_tell": 2}, "on_each_pair's_order": {"agree": 0, "disagree": 0, "too_close_to_tell": 1}, "mean_difference": -0.005, "mean_absolute_difference_as_percent_of_the_mean_size": null, "mean_absolute_difference_in_changes_between_members_as_percent_of_their_mean_size": null}}}, {"quantity": "the change that the defect makes in an atom's Si 2p binding energy, in eV, with the defect in charge 0", "methods_and_checks": ["XPS binding energies by ΔSCF in VASP 6.6.1, with plane waves to 420 eV and PAW potentials, in the screened hybrid HSE06, the meta-GGA r²SCAN and the GGA PBEsol, each self-consistent. A binding energy is the total energy with one core electron taken from one atom, less the ground state's, with the atoms held. The valence electrons relax about the hole. The hole is spherical and has no spin, and the other core electrons are frozen, so there are no multiplets, spin–orbit splittings, satellites or widths. The structures were relaxed beforehand in our DFT code's HSE06. The runs have the one k-point (¼, ¼, ¼). The electron leaves the cell, and the hole's periodic images are removed by this study's own solution of Komsa and Pasquarello's model, with the layers' calculated optical permittivities. That leaves a lone hole at its nearest interface, with the thick layer on each side going on for ever, and with any layer of under 8.5 Å between them as it is. No layer has free carriers. The defect has the lowest form that a search found near its site, from starts that were built by rule or proposed by learned potentials. It's named as it was built, and its bonds show what it became. Only a few of the added and near atoms have a hole. Most near ones were picked for a bond to an added atom or for the largest change of their potential in our DFT code, so they aren't typical. Each charge has the spin that a search for lower electronic states found in our DFT code, and keeps it with the hole. Of the charges that stayed at the defect, those given are up to three that HSE06 has lowest as the Fermi level crosses the gap of amorphous Si₃N₄, with the one at its top, and the neutral one of a bare O vacancy. None under −4 was tried, and those over +4 only for some impurities and added protons. The defect's own images are removed by that model too, with static permittivities, and its cell is lined up with the clean stack at the far atoms. Each binding energy is calculated as a difference from the same line in a gas, and put on an absolute scale by the measured Si 2p at 107.3 eV in SiH₄ (as given in Ozaki, arXiv:1607.05544, 2016). A shift uses no measured value. The valence edge of amorphous Si₃N₄ is its bulk's, at the layer's middle in the clean stack, in each functional's own bands, and a crystal's includes spin–orbit coupling. Its distance from this cell's last filled level is our DFT code's, with r²SCAN's for PBEsol. A measurement from the Fermi level is higher by that level's height over the edge. Against measurements, this study's HSE06 values (r²SCAN's at metals) were off on average by 0.32 eV (28.4%) in 55 shifts of atoms at interfaces or defects (with the right sign in 50 of the 51 of 0.3 eV or more), 0.33 eV (12.1%) in 16 shifts between layers (with the right sign in 16 of the 16 of 0.3 eV or more) and 0.42 eV (42% of a typical shift of 1 eV) in 38 lines counted from another element's or from a metal's Fermi level. Our marks are 25% with nine right signs in ten for each of the first two groups, and 0.5 eV for the third. By those, the first misses. Without GeO₂'s values, whose miss led us to change Ge's PAW file, the first group was 0.29 eV (26.6%) off, and the first misses. 49 more measured values have no calculated one. A measured peak's assignment to a bonding is itself often inferred, and some were measured on another shell, as Ga's and Ge's 3d. Of the shifts in the first two groups, Si's 36 were 0.20 eV (10.8%) off. As a test of the frozen core, HSE06's shifts between gas molecules were set against all-electron ΔSCF in PySCF: Si 2p was, on average over 5 shifts, 0.26 eV (12%) too large. Each value is one atom's, in one small model, and atoms of one bonding differ by a few tenths of an eV in a glass. The core is frozen but for the hole."], "members": [{"member": "a vacancy of O (built at O236), 5.2 Å into the amorphous SiO₂ from interface 2: Si104, 1.4 Å from the defect's centre, with bonds to three O and one Si", "HSE06": -0.6, "r²SCAN": -0.65, "PBEsol": -0.56}, {"member": "a vacancy of O (built at O236), 5.2 Å into the amorphous SiO₂ from interface 2: Si167, 1.3 Å from the defect's centre, with bonds to three O and one Si", "HSE06": -0.56, "r²SCAN": -0.61, "PBEsol": -0.51}, {"member": "a vacancy of O (built at O238), 1.4 Å into the amorphous SiO₂ from interface 2: Si153, 1.7 Å from the defect's centre, with bonds to three O and one N", "note": "With the defect in charge 0, a neighbouring N has moved into the vacant site; N20 has moved onto the site of O238.", "HSE06": -0.43, "r²SCAN": -0.46, "PBEsol": -0.43}, {"member": "a vacancy of O (built at O238), 1.4 Å into the amorphous SiO₂ from interface 2: Si180, 1.6 Å from the defect's centre, with bonds to three N and one O", "note": "With the defect in charge 0, a neighbouring N has moved into the vacant site; N20 has moved onto the site of O238.", "HSE06": -1.02, "r²SCAN": -1.01, "PBEsol": -0.95}, {"member": "a vacancy of O (built at O192), 0.2 Å into the amorphous SiO₂ from interface 2: Si112, 1.4 Å from the defect's centre, with bonds to two N, one O and one Si", "HSE06": -0.72, "r²SCAN": -0.77, "PBEsol": -0.68}, {"member": "a vacancy of O (built at O192), 0.2 Å into the amorphous SiO₂ from interface 2: Si153, 1.4 Å from the defect's centre, with bonds to two O, one N and one Si", "HSE06": -0.94, "r²SCAN": -0.99, "PBEsol": -0.89}, {"member": "a vacancy of O (built at O250), 0.4 Å into the amorphous Si₃N₄ from interface 2: Si130, 1.3 Å from the defect's centre, with bonds to three O", "HSE06": -0.74, "r²SCAN": -0.81, "PBEsol": -0.71}, {"member": "a vacancy of O (built at O250), 0.4 Å into the amorphous Si₃N₄ from interface 2: Si132, 1.4 Å from the defect's centre, with bonds to three N", "HSE06": -0.44, "r²SCAN": -0.51, "PBEsol": -0.42}], "agreement": {"margin": 0.1, "all methods": {"on_each_member's_sign": {"agree": 8, "disagree": 0}, "on_each_pair's_order": {"agree": 22, "disagree": 0, "too_close_to_tell": 6}}, "r²SCAN against HSE06": {"on_each_member's_sign": {"agree": 8, "disagree": 0}, "on_each_pair's_order": {"agree": 23, "disagree": 0, "too_close_to_tell": 5}, "mean_difference": -0.045, "mean_absolute_difference_as_percent_of_the_mean_size": 7.0, "mean_absolute_difference_in_changes_between_members_as_percent_of_their_mean_size": 10.4}, "PBEsol against HSE06": {"on_each_member's_sign": {"agree": 8, "disagree": 0}, "on_each_pair's_order": {"agree": 22, "disagree": 0, "too_close_to_tell": 6}, "mean_difference": 0.0375, "mean_absolute_difference_as_percent_of_the_mean_size": 5.5, "mean_absolute_difference_in_changes_between_members_as_percent_of_their_mean_size": 9.6}}}, {"quantity": "the change that the defect makes in an atom's Si 2p binding energy, in eV, with the defect in charge +2", "methods_and_checks": ["XPS binding energies by ΔSCF in VASP 6.6.1, with plane waves to 420 eV and PAW potentials, in the screened hybrid HSE06, the meta-GGA r²SCAN and the GGA PBEsol, each self-consistent. A binding energy is the total energy with one core electron taken from one atom, less the ground state's, with the atoms held. The valence electrons relax about the hole. The hole is spherical and has no spin, and the other core electrons are frozen, so there are no multiplets, spin–orbit splittings, satellites or widths. The structures were relaxed beforehand in our DFT code's HSE06. The runs have the one k-point (¼, ¼, ¼). The electron leaves the cell, and the hole's periodic images are removed by this study's own solution of Komsa and Pasquarello's model, with the layers' calculated optical permittivities. That leaves a lone hole at its nearest interface, with the thick layer on each side going on for ever, and with any layer of under 8.5 Å between them as it is. No layer has free carriers. The defect has the lowest form that a search found near its site, from starts that were built by rule or proposed by learned potentials. It's named as it was built, and its bonds show what it became. Only a few of the added and near atoms have a hole. Most near ones were picked for a bond to an added atom or for the largest change of their potential in our DFT code, so they aren't typical. Each charge has the spin that a search for lower electronic states found in our DFT code, and keeps it with the hole. Of the charges that stayed at the defect, those given are up to three that HSE06 has lowest as the Fermi level crosses the gap of amorphous Si₃N₄, with the one at its top, and the neutral one of a bare O vacancy. None under −4 was tried, and those over +4 only for some impurities and added protons. The defect's own images are removed by that model too, with static permittivities, and its cell is lined up with the clean stack at the far atoms. Each binding energy is calculated as a difference from the same line in a gas, and put on an absolute scale by the measured Si 2p at 107.3 eV in SiH₄ (as given in Ozaki, arXiv:1607.05544, 2016). A shift uses no measured value. The valence edge of amorphous Si₃N₄ is its bulk's, at the layer's middle in the clean stack, in each functional's own bands, and a crystal's includes spin–orbit coupling. Its distance from this cell's last filled level is our DFT code's, with r²SCAN's for PBEsol. A measurement from the Fermi level is higher by that level's height over the edge. Against measurements, this study's HSE06 values (r²SCAN's at metals) were off on average by 0.32 eV (28.4%) in 55 shifts of atoms at interfaces or defects (with the right sign in 50 of the 51 of 0.3 eV or more), 0.33 eV (12.1%) in 16 shifts between layers (with the right sign in 16 of the 16 of 0.3 eV or more) and 0.42 eV (42% of a typical shift of 1 eV) in 38 lines counted from another element's or from a metal's Fermi level. Our marks are 25% with nine right signs in ten for each of the first two groups, and 0.5 eV for the third. By those, the first misses. Without GeO₂'s values, whose miss led us to change Ge's PAW file, the first group was 0.29 eV (26.6%) off, and the first misses. 49 more measured values have no calculated one. A measured peak's assignment to a bonding is itself often inferred, and some were measured on another shell, as Ga's and Ge's 3d. Of the shifts in the first two groups, Si's 36 were 0.20 eV (10.8%) off. As a test of the frozen core, HSE06's shifts between gas molecules were set against all-electron ΔSCF in PySCF: Si 2p was, on average over 5 shifts, 0.26 eV (12%) too large. Each value is one atom's, in one small model, and atoms of one bonding differ by a few tenths of an eV in a glass. The core is frozen but for the hole."], "members": [{"member": "a vacancy of O (built at O236), 5.2 Å into the amorphous SiO₂ from interface 2: Si104, 2.7 Å from the defect's centre, with bonds to four O", "HSE06": 1.94, "r²SCAN": 1.89, "PBEsol": 1.76}, {"member": "a vacancy of O (built at O238), 1.4 Å into the amorphous SiO₂ from interface 2: Si180, 2.5 Å from the defect's centre, with bonds to three N and one O", "HSE06": 1.33, "r²SCAN": 1.28, "PBEsol": 1.21}, {"member": "a vacancy of O (built at O192), 0.2 Å into the amorphous SiO₂ from interface 2: Si112, 1.6 Å from the defect's centre, with bonds to two N and two O", "note": "With the defect in charge +2, the defect has rebonded, and left the site at which it was built.", "HSE06": 1.73, "r²SCAN": 1.69, "PBEsol": 1.6}, {"member": "a vacancy of O (built at O192), 0.2 Å into the amorphous SiO₂ from interface 2: Si153, 2.5 Å from the defect's centre, with bonds to three O and one N", "note": "With the defect in charge +2, the defect has rebonded, and left the site at which it was built.", "HSE06": 1.9, "r²SCAN": 1.86, "PBEsol": 1.75}, {"member": "a vacancy of O (built at O250), 0.4 Å into the amorphous Si₃N₄ from interface 2: Si132, 2.7 Å from the defect's centre, with bonds to four N", "HSE06": 1.29, "r²SCAN": 1.21, "PBEsol": 1.14}], "agreement": {"margin": 0.1, "all methods": {"on_each_member's_sign": {"agree": 5, "disagree": 0}, "on_each_pair's_order": {"agree": 8, "disagree": 0, "too_close_to_tell": 2}}, "r²SCAN against HSE06": {"on_each_member's_sign": {"agree": 5, "disagree": 0}, "on_each_pair's_order": {"agree": 8, "disagree": 0, "too_close_to_tell": 2}, "mean_difference": -0.052, "mean_absolute_difference_as_percent_of_the_mean_size": 3.2, "mean_absolute_difference_in_changes_between_members_as_percent_of_their_mean_size": 4.8}, "PBEsol against HSE06": {"on_each_member's_sign": {"agree": 5, "disagree": 0}, "on_each_pair's_order": {"agree": 8, "disagree": 0, "too_close_to_tell": 2}, "mean_difference": -0.146, "mean_absolute_difference_as_percent_of_the_mean_size": 8.9, "mean_absolute_difference_in_changes_between_members_as_percent_of_their_mean_size": 7.5}}}, {"quantity": "the change that the defect makes in an atom's N 1s binding energy, in eV, with the defect in charge +2", "methods_and_checks": ["XPS binding energies by ΔSCF in VASP 6.6.1, with plane waves to 420 eV and PAW potentials, in the screened hybrid HSE06, the meta-GGA r²SCAN and the GGA PBEsol, each self-consistent. A binding energy is the total energy with one core electron taken from one atom, less the ground state's, with the atoms held. The valence electrons relax about the hole. The hole is spherical and has no spin, and the other core electrons are frozen, so there are no multiplets, spin–orbit splittings, satellites or widths. The structures were relaxed beforehand in our DFT code's HSE06. The runs have the one k-point (¼, ¼, ¼). The electron leaves the cell, and the hole's periodic images are removed by this study's own solution of Komsa and Pasquarello's model, with the layers' calculated optical permittivities. That leaves a lone hole at its nearest interface, with the thick layer on each side going on for ever, and with any layer of under 8.5 Å between them as it is. No layer has free carriers. The defect has the lowest form that a search found near its site, from starts that were built by rule or proposed by learned potentials. It's named as it was built, and its bonds show what it became. Only a few of the added and near atoms have a hole. Most near ones were picked for a bond to an added atom or for the largest change of their potential in our DFT code, so they aren't typical. Each charge has the spin that a search for lower electronic states found in our DFT code, and keeps it with the hole. Of the charges that stayed at the defect, those given are up to three that HSE06 has lowest as the Fermi level crosses the gap of amorphous Si₃N₄, with the one at its top, and the neutral one of a bare O vacancy. None under −4 was tried, and those over +4 only for some impurities and added protons. The defect's own images are removed by that model too, with static permittivities, and its cell is lined up with the clean stack at the far atoms. Each binding energy is calculated as a difference from the same line in a gas, and put on an absolute scale by the measured N 1s at 405.56 eV in NH₃ (as given in Huang, J. Chem. Theory Comput., 20, 7990, 2024). A shift uses no measured value. The valence edge of amorphous Si₃N₄ is its bulk's, at the layer's middle in the clean stack, in each functional's own bands, and a crystal's includes spin–orbit coupling. Its distance from this cell's last filled level is our DFT code's, with r²SCAN's for PBEsol. A measurement from the Fermi level is higher by that level's height over the edge. Against measurements, this study's HSE06 values (r²SCAN's at metals) were off on average by 0.32 eV (28.4%) in 55 shifts of atoms at interfaces or defects (with the right sign in 50 of the 51 of 0.3 eV or more), 0.33 eV (12.1%) in 16 shifts between layers (with the right sign in 16 of the 16 of 0.3 eV or more) and 0.42 eV (42% of a typical shift of 1 eV) in 38 lines counted from another element's or from a metal's Fermi level. Our marks are 25% with nine right signs in ten for each of the first two groups, and 0.5 eV for the third. By those, the first misses. Without GeO₂'s values, whose miss led us to change Ge's PAW file, the first group was 0.29 eV (26.6%) off, and the first misses. 49 more measured values have no calculated one. A measured peak's assignment to a bonding is itself often inferred, and some were measured on another shell, as Ga's and Ge's 3d. As a test of the frozen core, HSE06's shifts between gas molecules were set against all-electron ΔSCF in PySCF: N 1s was, on average over 5 shifts, 0.07 eV (2%) off. Each value is one atom's, in one small model, and atoms of one bonding differ by a few tenths of an eV in a glass. The core is frozen but for the hole."], "members": [{"member": "a vacancy of O (built at O238), 1.4 Å into the amorphous SiO₂ from interface 2: N8, 4.4 Å from the defect's centre, with bonds to four Si", "HSE06": 2.44, "r²SCAN": 2.39, "PBEsol": 2.28}, {"member": "a vacancy of O (built at O250), 0.4 Å into the amorphous Si₃N₄ from interface 2: N24, 4.6 Å from the defect's centre, with bonds to four Si", "HSE06": 1.96, "r²SCAN": 1.91, "PBEsol": 1.8}], "agreement": {"margin": 0.1, "all methods": {"on_each_member's_sign": {"agree": 2, "disagree": 0}, "on_each_pair's_order": {"agree": 1, "disagree": 0}}, "r²SCAN against HSE06": {"on_each_member's_sign": {"agree": 2, "disagree": 0}, "on_each_pair's_order": {"agree": 1, "disagree": 0}, "mean_difference": -0.05, "mean_absolute_difference_as_percent_of_the_mean_size": 2.3, "mean_absolute_difference_in_changes_between_members_as_percent_of_their_mean_size": 0.0}, "PBEsol against HSE06": {"on_each_member's_sign": {"agree": 2, "disagree": 0}, "on_each_pair's_order": {"agree": 1, "disagree": 0}, "mean_difference": -0.16, "mean_absolute_difference_as_percent_of_the_mean_size": 7.3, "mean_absolute_difference_in_changes_between_members_as_percent_of_their_mean_size": 0.0}}}, {"quantity": "the change that the defect makes in an atom's N 1s binding energy, in eV, with the defect in charge 0", "methods_and_checks": ["XPS binding energies by ΔSCF in VASP 6.6.1, with plane waves to 420 eV and PAW potentials, in the screened hybrid HSE06, the meta-GGA r²SCAN and the GGA PBEsol, each self-consistent. A binding energy is the total energy with one core electron taken from one atom, less the ground state's, with the atoms held. The valence electrons relax about the hole. The hole is spherical and has no spin, and the other core electrons are frozen, so there are no multiplets, spin–orbit splittings, satellites or widths. The structures were relaxed beforehand in our DFT code's HSE06. The runs have the one k-point (¼, ¼, ¼). The electron leaves the cell, and the hole's periodic images are removed by this study's own solution of Komsa and Pasquarello's model, with the layers' calculated optical permittivities. That leaves a lone hole at its nearest interface, with the thick layer on each side going on for ever, and with any layer of under 8.5 Å between them as it is. No layer has free carriers. The defect has the lowest form that a search found near its site, from starts that were built by rule or proposed by learned potentials. It's named as it was built, and its bonds show what it became. Only a few of the added and near atoms have a hole. Most near ones were picked for a bond to an added atom or for the largest change of their potential in our DFT code, so they aren't typical. Each charge has the spin that a search for lower electronic states found in our DFT code, and keeps it with the hole. Of the charges that stayed at the defect, those given are up to three that HSE06 has lowest as the Fermi level crosses the gap of amorphous Si₃N₄, with the one at its top, and the neutral one of a bare O vacancy. None under −4 was tried, and those over +4 only for some impurities and added protons. The defect's own images are removed by that model too, with static permittivities, and its cell is lined up with the clean stack at the far atoms. Each binding energy is calculated as a difference from the same line in a gas, and put on an absolute scale by the measured N 1s at 405.56 eV in NH₃ (as given in Huang, J. Chem. Theory Comput., 20, 7990, 2024). A shift uses no measured value. The valence edge of amorphous Si₃N₄ is its bulk's, at the layer's middle in the clean stack, in each functional's own bands, and a crystal's includes spin–orbit coupling. Its distance from this cell's last filled level is our DFT code's, with r²SCAN's for PBEsol. A measurement from the Fermi level is higher by that level's height over the edge. Against measurements, this study's HSE06 values (r²SCAN's at metals) were off on average by 0.32 eV (28.4%) in 55 shifts of atoms at interfaces or defects (with the right sign in 50 of the 51 of 0.3 eV or more), 0.33 eV (12.1%) in 16 shifts between layers (with the right sign in 16 of the 16 of 0.3 eV or more) and 0.42 eV (42% of a typical shift of 1 eV) in 38 lines counted from another element's or from a metal's Fermi level. Our marks are 25% with nine right signs in ten for each of the first two groups, and 0.5 eV for the third. By those, the first misses. Without GeO₂'s values, whose miss led us to change Ge's PAW file, the first group was 0.29 eV (26.6%) off, and the first misses. 49 more measured values have no calculated one. A measured peak's assignment to a bonding is itself often inferred, and some were measured on another shell, as Ga's and Ge's 3d. As a test of the frozen core, HSE06's shifts between gas molecules were set against all-electron ΔSCF in PySCF: N 1s was, on average over 5 shifts, 0.07 eV (2%) off. Each value is one atom's, in one small model, and atoms of one bonding differ by a few tenths of an eV in a glass. The core is frozen but for the hole."], "members": [{"member": "a vacancy of O (built at O238), 1.4 Å into the amorphous SiO₂ from interface 2: N8, 4.6 Å from the defect's centre, with bonds to three Si", "note": "With the defect in charge 0, a neighbouring N has moved into the vacant site; N20 has moved onto the site of O238.", "HSE06": -0.21, "r²SCAN": -0.2, "PBEsol": -0.19}, {"member": "a vacancy of O (built at O250), 0.4 Å into the amorphous Si₃N₄ from interface 2: N24, 4.9 Å from the defect's centre, with bonds to three Si", "HSE06": -0.03, "r²SCAN": -0.03, "PBEsol": -0.03}], "agreement": {"margin": 0.1, "all methods": {"on_each_member's_sign": {"agree": 1, "disagree": 0, "too_close_to_tell": 1}, "on_each_pair's_order": {"agree": 1, "disagree": 0}}, "r²SCAN against HSE06": {"on_each_member's_sign": {"agree": 1, "disagree": 0, "too_close_to_tell": 1}, "on_each_pair's_order": {"agree": 1, "disagree": 0}, "mean_difference": 0.005, "mean_absolute_difference_as_percent_of_the_mean_size": 4.2, "mean_absolute_difference_in_changes_between_members_as_percent_of_their_mean_size": 5.6}, "PBEsol against HSE06": {"on_each_member's_sign": {"agree": 1, "disagree": 0, "too_close_to_tell": 1}, "on_each_pair's_order": {"agree": 1, "disagree": 0}, "mean_difference": 0.01, "mean_absolute_difference_as_percent_of_the_mean_size": 8.3, "mean_absolute_difference_in_changes_between_members_as_percent_of_their_mean_size": 11.1}}}]}